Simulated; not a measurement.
{"formula": "ZrSi", "space_group": "Pnma", "property": "dilute substitutional solute", "of": {"solute": "B", "on_the_site_of": "Si"}, "method": {"name": "r²SCAN supercell, relaxed in a fixed cell and corrected for its strain", "program": "dft", "known_error": "In pure non-magnetic metals, plain r²SCAN missed 22 measured heats of solution by 0.13 eV on average and up to 0.5, 32 changes of volume by 0.6 Å³ and up to 3.8, with transition metals' the worst, and 18 bindings with a vacancy by 0.07 eV and up to 0.2, and all three heats at saturation were 0.3 to 0.7 eV too high; no compound was checked."}, "notes": ["One atom of B took the place of one of Si in a supercell of 48 atoms that repeats every 9.6 Å, and the atoms were relaxed in the fixed cell."], "structure": {"cell": {"a": 7.006, "b": 3.794, "c": 5.317}, "sites": [["Zr", "4c", 0.1755, 0.25, 0.125], ["Si", "4c", 0.0428, 0.25, 0.637]], "relaxed_in": "r²SCAN", "starting_structure": "a calculated one from the Materials Project"}, "values": {"replaces": "Si", "heat_of_solution_from_its_element_eV": -0.3, "chemical_potential_of_the_replaced_atom_for_that_heat_from_its_element_eV": -1.24, "heat_of_solution_at_saturation_eV": 0.93, "change_of_volume_Å3_per_solute_atom": -8.2}, "ground_state": {"method": "r²SCAN", "program": "dft", "energy_above_hull_meV_per_atom": 0, "magnetic_order": "none"}, "notes_on_the_results": {"notes": ["Its heat of solution on Si is −0.30 eV, counted from α-rhombohedral B (space group R-3m), so dissolving it gives off heat. That is for the growth of the host that favours the solute most, with a chemical potential, counted from the element at 0 K, of −1.24 eV for Si, in equilibrium with solid Zr₅Si₄ from the Materials Project. At saturation the heat on Si is 0.93 eV, with chemical potentials, counted from the elements at 0 K, of −1.23 eV for B and −1.24 eV for Si, in equilibrium with solid Zr₅Si₄ from the Materials Project and solid ZrB₂ from the Materials Project. The higher the heat at saturation, the less dissolves there. The other elements' sites weren't calculated, and may be cheaper.", "Relaxing moves the nearest atoms: 2 Si by 0.13 Å inwards; 7 Zr by 0.05 Å inwards on average. The B ends 0.10 Å off the site, and as nearest neighbours has 2 Si at 2.28 Å and 7 Zr at 2.68 to 2.85 Å. By the cell's stress and the host's bulk modulus, each atom of B would shrink the crystal by 8.2 Å³, or 46% of a mean atom's volume. For the fixed cell's strain, 0.02 eV has been taken off its energy there. This state has no moments, and no run started with one on the solute.", "No site between the atoms was calculated, and B usually prefers one in a metal. The cell was relaxed again after the B had been pushed 0.3 Å off its place, so that no symmetry could hold it. That gained no more than 0.02 eV. A lower form may still have been missed. Zero-point motion and the entropy of vibrations are left out."]}, "run_times": {"this_property": ["Choice of a supercell: 2 s on 16 vCPUs (AMD EPYC).", "r²SCAN single point, 3 runs (8 atoms, 1,080 k-points): 52 to 62 s each on 4 vCPUs, summing to 2.8 min.", "r²SCAN relaxation in a fixed cell, 3 runs (48 atoms, 24 k-points): from 35 s (4 steps) to 44 s (5 steps) on 16 vCPUs (AMD EPYC), summing to 1.9 min.", "r²SCAN single point, 2 runs (48 atoms): 53 s (24 k-points, spin-polarised) and 1.9 min (180 k-points) on 16 vCPUs (AMD EPYC).", "Together these used 87 vCPU-minutes.", "Its runs, timed or not, include those on the perfect crystal, but not any shared ones behind its elements' energies and its competing phases."]}}